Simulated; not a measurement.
{"formula": "CePdAs", "space_group": "P6_3/mmc", "property": "a calculation that gave no result", "of": {"calculation": "magnetocrystalline anisotropy", "settings": {"functional": "r2SCAN", "self-consistent": false}}, "method": {"name": "magnetocrystalline anisotropy, for the crystal as relaxed in r²SCAN", "program": "dft"}, "notes": ["The remaining notes are on the crystal's structure and ground state.", "r²SCAN leaves the 4f electron of trivalent Ce at the Fermi level, which can make an insulator a metal. A partly filled 4f shell has several states in r²SCAN, and a calculation can end in one that is up to 0.1 eV per atom above the lowest.", "r²SCAN can give a metal moments that are too large, or that the real one lacks, and can choose the wrong order."], "caution": "The crystal's structure or ground state is in some doubt; see the notes after the results.", "structure": {"cell": {"a": 4.382, "c": 7.859}, "sites": [["Ce", "2a", 0, 0, 0], ["Pd", "2c", "1/3", "2/3", 0.25], ["As", "2d", "1/3", "2/3", 0.75]], "relaxed_in": "r²SCAN", "starting_structure": "a calculated one from the Materials Project"}, "ground_state": {"method": "r²SCAN", "program": "dft", "energy_above_hull_meV_per_atom": 0, "magnetic_order": "ferromagnetic", "kind_of_order_is_decided_in_this_method": false}, "notes_on_the_results": {"notes": ["The anisotropy is not settled, since the spins' response to spin–orbit coupling could not be solved.", "The remaining notes are on the crystal's structure and ground state.", "Learned potentials relaxed some other structures of this formula and put them higher, and DFT didn't calculate them, so one may still be lower.", "The magnetic order is undecided, since the lowest states are too close to rank with confidence.", "The ground state's bands, in r²SCAN, touch or overlap only slightly, and that functional can close a real gap."]}, "run_times": {"this_calculation": ["r²SCAN single point with force-theorem magnetic anisotropy, stopped by an error (6 atoms, 405 k-points, spin-polarised): 34 s on 16 vCPUs (AMD EPYC)."]}}